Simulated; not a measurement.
{"series": "Pb through sheets with a six-atom hole (one ring)", "what_changes": "the sheet", "about": "These values are gathered from the members' own records, and the series may have further members that aren't given here. A pair of members is compared in the methods that have both. The methods disagree on it if two put it in opposite orders, each by more than any stated margin, and it's otherwise too close to tell if one is within that margin. Signs are counted likewise. A percentage is null where the mean size is within the margin. Agreement between methods doesn't show that they're right.", "quantities": [{"quantity": "the barrier for one neutral atom to pass through, from where it lands on the upper face (0 where it falls into the opening; a low one can hide a deep trap, as it leaves out the energy to get away), in eV", "methods_and_checks": ["Plane-wave PAW DFT in our DFT code, on a neutral, free-standing sheet. r²SCAN+rVV10 (in TaS₂ and NbS₂, rev-vdW-DF2) relaxed the minima and paths, which the learned potential PET-MAD-S 1.6 proposed, and the other functionals are single points at its structures. The barriers are unchecked, as we found no measured one for a metal's passage through a known opening. Against related measurements, mostly on supported sheets or bulk crystals, r²SCAN+rVV10 missed two of our marks. Taking a top under the free atom's energy plus 0.3 eV as passable, it gave 4 of 5 reported outcomes (3 of them inferred with DFT's help), but not the only one that was blocked, Au at bilayer silica. For K on graphene it gave a binding 46% (0.46 eV) stronger, and a height just over 7% lower, than those on graphite, against marks of 25% and 7%. It met our marks on 6 bond lengths in graphene's holes (1.2% off on average; 4 are EXAFS fits of N-doped carbon powders) and on adatoms' sites and magnetism (5 of 6 right, but not Co's site). The search can miss a lower path or minimum. A second one, with other random starts and twice the effort, moved 5 of 58 random cases' barriers by over 0.1 eV: one down by 0.4 eV (53%), and four up by 8 to 14%. Another learned potential led DFT to a barrier over 0.1 eV lower in 2 of 27 (by 4 to 5%), and to such a deeper minimum in 1 of 28 (by 7% of its binding). Cells about twice as large moved 10 barriers by 0.05 eV on average (1.5% of their mean, but 45% of the smallest), and their binding energies by up to 7%, though the cases that depend most on the k-mesh weren't among them. In 4 cases VASP, on the same structures, differed by up to 0.02 eV in the barrier (at most 8%) and up to 0.13 eV in the binding energy (29% of that one)."], "members": [{"member": "graphene", "note": "A negative barrier means that those single points put the top's structure under the landing's, so that they show no barrier at that structure. In r²SCAN+rVV10 the cell's moment is 4 μB at the upper landing and 0 at the top, so the barrier assumes that the spin changes freely on the way. In r²SCAN+rVV10 the opening holds the atom 4.9 eV more tightly than the perfect sheet does, so getting away costs more than passing.", "r²SCAN+rVV10": 0.01, "HSE06+rVV10": -0.01, "rev-vdW-DF2": -0.01, "RPBE": 0.01}, {"member": "monolayer h-BN", "note": "A negative barrier means that those single points put the top's structure under the landing's, so that they show no barrier at that structure. In r²SCAN+rVV10 the opening holds the atom 4.6 eV more tightly than the perfect sheet does, so getting away costs more than passing.", "r²SCAN+rVV10": 0.03, "HSE06+rVV10": -0.01, "rev-vdW-DF2": 0.06, "RPBE": 0.09}], "agreement": {"margin": 0.1, "all methods": {"on_each_member's_sign": {"agree": 0, "disagree": 0, "too_close_to_tell": 2}, "on_each_pair's_order": {"agree": 0, "disagree": 0, "too_close_to_tell": 1}}, "HSE06+rVV10 against r²SCAN+rVV10": {"on_each_member's_sign": {"agree": 0, "disagree": 0, "too_close_to_tell": 2}, "on_each_pair's_order": {"agree": 0, "disagree": 0, "too_close_to_tell": 1}, "mean_difference": -0.03, "mean_absolute_difference_as_percent_of_the_mean_size": null, "mean_absolute_difference_in_changes_between_members_as_percent_of_their_mean_size": null}, "rev-vdW-DF2 against r²SCAN+rVV10": {"on_each_member's_sign": {"agree": 0, "disagree": 0, "too_close_to_tell": 2}, "on_each_pair's_order": {"agree": 0, "disagree": 0, "too_close_to_tell": 1}, "mean_difference": 0.005, "mean_absolute_difference_as_percent_of_the_mean_size": null, "mean_absolute_difference_in_changes_between_members_as_percent_of_their_mean_size": null}, "RPBE against r²SCAN+rVV10": {"on_each_member's_sign": {"agree": 0, "disagree": 0, "too_close_to_tell": 2}, "on_each_pair's_order": {"agree": 0, "disagree": 0, "too_close_to_tell": 1}, "mean_difference": 0.03, "mean_absolute_difference_as_percent_of_the_mean_size": null, "mean_absolute_difference_in_changes_between_members_as_percent_of_their_mean_size": null}}}, {"quantity": "the atom's binding energy in the deepest minimum that was found at the opening with the sheet's atoms in their places, from the free atom (positive where it binds), in eV", "methods_and_checks": ["Plane-wave PAW DFT in our DFT code, on a neutral, free-standing sheet. r²SCAN+rVV10 (in TaS₂ and NbS₂, rev-vdW-DF2) relaxed the minima and paths, which the learned potential PET-MAD-S 1.6 proposed, and the other functionals are single points at its structures. The barriers are unchecked, as we found no measured one for a metal's passage through a known opening. Against related measurements, mostly on supported sheets or bulk crystals, r²SCAN+rVV10 missed two of our marks. Taking a top under the free atom's energy plus 0.3 eV as passable, it gave 4 of 5 reported outcomes (3 of them inferred with DFT's help), but not the only one that was blocked, Au at bilayer silica. For K on graphene it gave a binding 46% (0.46 eV) stronger, and a height just over 7% lower, than those on graphite, against marks of 25% and 7%. It met our marks on 6 bond lengths in graphene's holes (1.2% off on average; 4 are EXAFS fits of N-doped carbon powders) and on adatoms' sites and magnetism (5 of 6 right, but not Co's site). The search can miss a lower path or minimum. A second one, with other random starts and twice the effort, moved 5 of 58 random cases' barriers by over 0.1 eV: one down by 0.4 eV (53%), and four up by 8 to 14%. Another learned potential led DFT to a barrier over 0.1 eV lower in 2 of 27 (by 4 to 5%), and to such a deeper minimum in 1 of 28 (by 7% of its binding). Cells about twice as large moved 10 barriers by 0.05 eV on average (1.5% of their mean, but 45% of the smallest), and their binding energies by up to 7%, though the cases that depend most on the k-mesh weren't among them. In 4 cases VASP, on the same structures, differed by up to 0.02 eV in the barrier (at most 8%) and up to 0.13 eV in the binding energy (29% of that one)."], "members": [{"member": "graphene", "r²SCAN+rVV10": 5.38, "HSE06+rVV10": 5.66, "rev-vdW-DF2": 5.82, "RPBE": 5.0}, {"member": "monolayer h-BN", "r²SCAN+rVV10": 5.11, "HSE06+rVV10": 5.18, "rev-vdW-DF2": 5.19, "RPBE": 4.52}], "agreement": {"margin": 0.1, "all methods": {"on_each_member's_sign": {"agree": 2, "disagree": 0}, "on_each_pair's_order": {"agree": 1, "disagree": 0}}, "HSE06+rVV10 against r²SCAN+rVV10": {"on_each_member's_sign": {"agree": 2, "disagree": 0}, "on_each_pair's_order": {"agree": 1, "disagree": 0}, "mean_difference": 0.175, "mean_absolute_difference_as_percent_of_the_mean_size": 3.3, "mean_absolute_difference_in_changes_between_members_as_percent_of_their_mean_size": 77.8}, "rev-vdW-DF2 against r²SCAN+rVV10": {"on_each_member's_sign": {"agree": 2, "disagree": 0}, "on_each_pair's_order": {"agree": 1, "disagree": 0}, "mean_difference": 0.26, "mean_absolute_difference_as_percent_of_the_mean_size": 5.0, "mean_absolute_difference_in_changes_between_members_as_percent_of_their_mean_size": 133.3}, "RPBE against r²SCAN+rVV10": {"on_each_member's_sign": {"agree": 2, "disagree": 0}, "on_each_pair's_order": {"agree": 1, "disagree": 0}, "mean_difference": -0.485, "mean_absolute_difference_as_percent_of_the_mean_size": 9.2, "mean_absolute_difference_in_changes_between_members_as_percent_of_their_mean_size": 77.8}}}]}